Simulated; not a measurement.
{"formula": "NiCrO4·H2O", "space_group": "C2/c", "property": "band gap", "method": {"name": "HSE06, without phonons or spin–orbit coupling", "program": "dft", "known_error": "In our tests on 44 magnetic insulators of 3d metals, HSE06 missed the measured gap, mostly an edge of absorption, by 0.7 eV on average, and was usually too wide."}, "notes": ["HSE06's band edges were sought on its k-mesh, at points where the ground state's bands lie at or near their edges, and where its own levels pointed to a narrower gap. So a place that symmetry doesn't fix is usually taken from those bands, and is only rough.", "Excitations within a partly filled d shell can absorb light far below this gap.", "Coordinates of k are in the reciprocal axes of the conventional cell.", "The remaining notes are on the crystal's structure and ground state.", "r²SCAN+U can choose the wrong magnetic order, or give one to a crystal that really has none."], "values": {"band_gap_eV": 3.31, "gap_type": "indirect", "valence_top_at": "near k = (0.42, 0.59, −0.25)", "conduction_bottom_at": "zone-boundary point k = (0, 1, 0)", "least_direct_gap_eV": 3.37, "least_direct_gap_at": "zone-boundary point k = (0.5, 0.5, 0)", "sizes_of_the_largest_moments_within_atomic_spheres_μB": {"Ni": 1.69}}, "structure": {"cell": {"a": 6.882, "b": 8.118, "c": 7.603, "beta": 116.98}, "sites": [["Ni", "4a", 0, 0, 0], ["Cr", "4e", 0, 0.3297, 0.25], ["O", "4e", 0, 0.8765, 0.25], ["O", "8f", 0.1154, 0.2132, 0.1453], ["O", "8f", 0.1898, 0.4435, 0.4163], ["H", "8f", 0.1292, 0.1966, 0.8007]], "relaxed_in": "r²SCAN+U (U = 2.4 eV on Ni and 1 eV on Cr)", "starting_structure": "a calculated one from the Open Quantum Materials Database"}, "ground_state": {"method": "r²SCAN+U", "program": "dft", "energy_above_hull_meV_per_atom": 0, "band_gap_eV": 2.3, "magnetic_order": "antiferromagnetic"}, "run_times": {"this_property": ["HSE06 single point with band energies (18 atoms, 45 k-points, bands at 6 k-points, spin-polarised): 30 s on 16 vCPUs (AMD EPYC)."]}}